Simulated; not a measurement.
{"formula": "SrPt2Sb2", "space_group": "P4/nmm", "property": "optical response and colour of a metal", "method": {"name": "r²SCAN", "program": "dft", "known_error": "In our tests on 21 metals, its reflectance near 633 nm missed the measured one by 4 percentage points in the median, but by 19 to 28 in copper, TiN and AuAl₂, and in an earlier test by 38 in VN."}, "notes": ["The spectrum is that of independent particles, without local fields or spin–orbit coupling. The free electrons' damping isn't calculated, but taken as 0.1 eV. The transitions between bands are smeared by 0.1 eV, and their lifetimes, which would smooth peaks and dips, are left out.", "A reflectance is a flat surface's at normal incidence, and the colour is that of its mirror reflection in daylight. They and ε are means over polarisations. The film is free-standing and has that mean ε, and the sunlight is AM1.5G. The sphere is far smaller than the wavelength, and a value for a range is a mean over photon energy.", "The lowest plasmon is taken as the first energy at which ε₁ rises through zero with an ε₂ under 2, or under 5 if that zero is sharp. The strongest peak of energy loss can lie far higher. Over 8 eV ε₁ often grazes zero, so the plasmon can be many eV wide, and another zero could have counted. Its energy hasn't been tested against measurement."], "structure": {"origin_choice": 2, "cell": {"a": 4.71, "c": 10.55}, "sites": [["Sr", "2c", 0.25, 0.25, 0.2402], ["Pt", "2a", 0.75, 0.25, 0], ["Pt", "2c", 0.25, 0.25, 0.6239], ["Sb", "2b", 0.75, 0.25, 0.5], ["Sb", "2c", 0.25, 0.25, 0.8743]], "relaxed_in": "r²SCAN", "starting_structure": "a calculated one from the Materials Cloud three-dimensional crystals database, as copied in the data set Massive Atomic Diversity"}, "values": {"unscreened_plasma_energy_of_free_electrons_eV": 4.22, "least_unscreened_plasma_energy_over_polarisations_eV": 2.83, "polarisation_of_plasmon_and_onset": "across c", "lowest_plasmon_eV": 13.71, "interband_onset_eV": null, "reflectance_percent": {"450 nm": 36, "550 nm": 50, "633 nm": 52, "650 nm": 52}, "permittivity_at_633_nm": {"ε1": -3.0, "ε2": 12}, "interband_ε2": {"0.5 eV": 64, "0.75 eV": 36, "1 eV": 24, "1.25 eV": 23, "1.5 eV": 19, "2 eV": 12, "3 eV": 8.1, "5 eV": 7.8}, "plasmonic_quality_−ε1/ε2_at_633_nm": 0.24, "colour_CIELAB": {"L*": 76, "a*": -3, "b*": 14, "C*": 14}, "sunlight_absorbed_by_an_opaque_piece_percent": 42, "daylight_through_a_10_nm_film_percent": 38, "width_of_hyperbolic_range_eV": 0.0, "absorption_of_a_small_sphere_in_water_um2_per_um3": {"400 to 700 nm": 25, "700 to 1350 nm": 7.0}, "mean_interband_ε2_from_800_to_2500_nm": 29}, "ground_state": {"method": "r²SCAN", "program": "dft", "energy_above_hull_meV_per_atom": 2, "magnetic_order": "none"}, "notes_on_the_results": {"notes": ["The DFT code found the electrons' ground state again for the spectrum, with its own PAW datasets, at the structure that an earlier build had relaxed. The spectrum's ε₁ includes, at each photon energy, the part from the empty bands above those that are summed, and from the atoms' cores where their datasets allow that.", "The free electrons' plasma energy is 4.22 eV (4.8 across c and 2.8 along c). The plasmon is given for light polarised across c, where the crystal conducts best. That polarisation's ε₁ first rises through zero at 3.41 eV, but with an ε₂ of 6.8 that is too damped to count as a plasmon. The lowest zero that is sharp, or has little loss, is the plasmon at 13.71 eV.", "For light polarised across c, the ε₂ of the transitions between bands is already over 1 at 0.3 eV, the lowest energy that is looked at, so no onset is given. A clear window, in which it stays under 1 just above the plasmon, is looked for only where the plasmon lies under 5 eV.", "The absorption of a small sphere of it in water has no strong, clear peak between 0.5 and 5 eV, but rises to 51 μm² per μm³ by 5 eV. The sphere's plasmon needs ε₁ near −3.5 and a small ε₂.", "From 6.46 eV to 7.69 eV, ε₁ is negative for one polarisation and positive for another, and that is the widest of several such stretches. But to count as hyperbolic it has to be larger in size than ε₂ in both, and no such range is 0.05 eV wide. Within that stretch it comes nearest at 7.44 eV, where ε is −1.3 + 6.0i across c and 1.1 + 5.6i along c."]}, "run_times": {"this_property": ["r²SCAN single point with independent-particle optics (10 atoms, 256 k-points, 98 empty bands, k·p interpolation between 128 of the k-points): 80 s on 16 vCPUs (Intel Xeon)."]}}